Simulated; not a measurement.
{"formula": "Sc2Ni2In", "space_group": "P4/mbm", "property": "surface energy and work function", "of": {"face": "(1 0 0)", "termination": "Sc, with Ni at 0.34 Å beneath it as cut"}, "method": {"name": "r²SCAN on a slab", "program": "dft", "known_error": "In our r²SCAN tests, work functions were 0.2 eV too low on average and up to 0.7 (37 faces of 16 crystals), and five elements' mean surface energies within 21% of measurement; compounds' are untested."}, "notes": ["The slab has no spin, so any moment that Ni would take up at the face is left out.", "The surface stress is rough: in our test on one face of a metal, it went from 0.8 to 1.9 N/m with the mesh and the thickness.", "The cut breaks 16.9 Sc–In (3.12 Å), 16.9 Sc–Ni (2.66 Å) and 8.5 Ni–In (2.83 Å) bonds per nm², for the two new faces together.", "The slab is bare and stoichiometric. A learned potential (PET-OMat) chose its cut and starting positions, from which r²SCAN relaxed it. A reconstruction may have been missed, and no other thickness was tried.", "The remaining notes are on the crystal's structure and ground state.", "A real form can lie above another if it is made at high pressure or temperature. DFT can also misrank two forms, as r²SCAN puts rutile above anatase, and hcp Co above bcc."], "caution": "The crystal's structure or ground state is in some doubt; see the notes after the results.", "values": {"surface_energy_J_per_m2": 1.58, "work_function_eV": 3.37, "tensile_surface_stress_averaged_over_directions_N_per_m": 0.6, "outer_atoms_move_out_from_slab_middle_A": {"Sc": -0.17}}, "structure": {"cell": {"a": 7.143, "c": 3.31}, "sites": [["Sc", "4g", 0.1706, 0.6706, 0], ["Ni", "4h", 0.3773, 0.8773, 0.5], ["In", "2b", 0, 0, 0.5]], "relaxed_in": "r²SCAN", "starting_structure": "a calculated one from the Materials Project", "slab": {"atoms": 20, "thickness_A": 14.3, "surface_cell": {"a": 3.31, "b": 7.14, "gamma": 90.0}}}, "ground_state": {"method": "r²SCAN", "program": "dft", "energy_above_hull_meV_per_atom": 14, "magnetic_order": "none"}, "notes_on_the_results": {"notes": ["The remaining notes are on the crystal's structure and ground state.", "Another structure of this formula, one built by analogy with a form of Lu₂Ni₂In, in space group Cmmm, lies 9 meV per atom below the crystal."]}, "run_times": {"this_property": ["The learned potential PET-OMat, first guess at the structure, which DFT may not use (10 atoms): 7 s on 4 vCPUs (Intel Xeon).", "The learned potential PET-OMat, screening and relaxations of candidate slabs, 3 runs (at most 112 atoms): from 38 s (1 face) to 2.4 min (10 faces) on 16 vCPUs, summing to 3.8 min.", "r²SCAN relaxation in a fixed cell, 4 runs (cell with vacuum): from 46 s (20 atoms, 66 k-points, 4 steps) to 78 s (30 atoms, 44 k-points, 5 steps) on 16 vCPUs (AMD EPYC), summing to 4.1 min.", "r²SCAN single point, 7 runs: from 22 s (10 atoms, 1,360 k-points) to 97 s (50 atoms, 48 k-points, cell with vacuum) on 16 vCPUs (AMD EPYC), summing to 6.7 min.", "Together these used 3.9 vCPU-hours.", "These runs were for 4 cuts of its faces together."]}}